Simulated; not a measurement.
{"material": "amorphous Al₇₁B₂₀Si₉ oxide", "family": "silicate glasses and oxynitrides", "design": {"base": "Al", "second": "B", "second_percent": 20, "third": "Si", "third_percent": 9, "fourth": null, "fourth_percent": 0, "nitrogen": 0}, "nominal_atomic_percent": {"Al": 27.9, "B": 7.86, "O": 60.71, "Si": 3.54}, "method": "One cell of this glass, which learned potentials quenched from the melt and DFT then relaxed. One cell's values scatter about the glass's. Springs kept the hot anions from pairing. So fast a quench leaves more disorder than a real glass has, and the composition may really crystallise or unmix. VASP then calculated the cells in r²SCAN+rVV10 at one k-point, without spin. A cell counts as relaxed if no force is over 0.15 eV/Å. A learned potential proposes how the ions follow a strain or a field, and directions in which it slides are pinned. That can leave one cell's modulus a fifth too high. The moduli are Voigt's averages, an upper bound. Neighbours are counted within 1.32 times the cation's usual distance to its three nearest anions, and their means are over the cations. The mean bond length averages each kind of bond's median. The formation energy is from the elements' crystals and molecules, whose runs had their own cutoff and k-meshes, with no correction. The electrons' responses are plain r²SCAN's. The spectrum is of independent electrons on a finer mesh, with the empty bands raised by HSE06's shift. Tauc's line is fitted where α is 30,000 to 200,000 per cm, and no gap is given where it ends well below the cells' lowest transitions. The index is at 633 nm, from ε∞ in a finite field, with that spectrum's dispersion.", "check_against_measurements": {"summary": "Against measurements on dense films and bulk glasses of oxides and oxynitrides, this method's mean error, and its root-mean-square error in a change, were: density 1% low and 5% (45 cases); Young's modulus 18% low and 21% (29 cases); index 1% high and 3% (34 cases); dielectric constant κ 3% low and 37% (76 cases); Tauc gap 13% low and 23% (31 cases, and 1 with no value). Over amorphous materials of all sorts, they were 1% high and 2% for 50 bond lengths, and 1% high and 13% for 53 coordination numbers. No formation energy or thermal conductivity was compared.", "properties": {"density": {"bar": "met", "least_change_taken_as_resolved": "12%"}, "Young's modulus": {"bar": "missed, with an error in a change of 21% (23% among films), against a bar of 11% and 64% for predicting no change", "least_change_taken_as_resolved": "26%"}, "refractive index": {"bar": "missed, with an error in a change of 4.1% among films, against a bar of 3.5% and 19% for predicting no change", "least_change_taken_as_resolved": "7%"}, "dielectric constant κ": {"bar": "missed, with an error in a change of 37% (45% among films), against a bar of 15% and 90% for predicting no change", "least_change_taken_as_resolved": "45%"}, "Tauc gap": {"bar": "missed, with an error in a change of 23%, against a bar of 9% and 39% for predicting no change", "least_change_taken_as_resolved": "26%"}, "mean bond length": {"bar": "missed, with an error in a change of 2.7% among films, against a bar of 2% and 22% for predicting no change", "least_change_taken_as_resolved": "4%"}, "mean coordination number": {"bar": "missed, with an error in a change of 13% (15% among films), against a bar of 10% and 69% for predicting no change", "least_change_taken_as_resolved": "17%"}}}, "atoms_in_the_cell": {"Al": 28, "B": 8, "O": 60, "Si": 3}, "density_g_per_cm3": 2.941, "youngs_modulus_gpa": 152.669, "mean_coordination": 4.256, "mean_bond_length_angstrom": 1.737, "formation_energy_ev_per_atom": -3.056, "bulk_modulus_gpa": 122.606, "shear_modulus_gpa": 59.061, "failures": [], "structure_from_the_learned_potential": {"cubic_cell_side_angstrom": 10.213, "positions_angstrom": {"Al": [[0.31, 3.265, 0.363], [5.282, 5.627, 7.761], [6.932, 7.993, 6.439], [8.739, 8.728, 0.662], [7.776, 4.276, 7.946], [5.359, 3.64, 5.624], [8.484, 9.745, 3.67], [6.735, 1.019, 7.099], [5.768, 7.997, 3.568], [0.077, 5.377, 3.015], [1.682, 7.931, 1.596], [4.993, 9.111, 7.83], [3.271, 7.78, 5.475], [3.692, 9.489, 0.765], [2.534, 4.588, 5.028], [2.712, 4.319, 8.073], [4.48, 1.758, 9.235], [0.983, 2.493, 3.085], [3.156, 9.954, 3.782], [5.391, 2.076, 1.474], [8.369, 1.474, 1.594], [0.737, 8.534, 9.311], [6.341, 1.004, 4.151], [9.92, 6.704, 7.233], [0.844, 5.813, 10.156], [5.706, 4.626, 0.246], [0.091, 3.63, 6.676], [7.447, 5.459, 4.895]], "B": [[8.728, 9.29, 7.951], [8.084, 2.343, 9.267], [6.096, 5.097, 2.865], [3.163, 3.586, 1.535], [3.678, 2.186, 3.693], [3.569, 5.866, 0.087], [9.192, 1.933, 4.883], [2.265, 9.431, 7.542]], "O": [[4.34, 8.641, 4.405], [6.761, 9.469, 3.724], [6.131, 4.477, 4.132], [4.08, 2.934, 2.388], [0.997, 7.034, 3.135], [9.267, 9.229, 9.237], [8.862, 5.452, 3.948], [3.778, 4.508, 0.714], [0.465, 6.838, 8.793], [8.868, 3.454, 9.494], [7.897, 1.348, 10.138], [5.885, 6.418, 2.774], [8.304, 0.183, 7.407], [9.274, 5.038, 7.29], [8.153, 1.054, 4.536], [4.873, 8.757, 9.606], [7.398, 2.496, 8.048], [0.141, 1.592, 4.329], [1.275, 4.338, 9.307], [7.271, 7.849, 0.438], [3.373, 8.703, 7.062], [9.508, 8.66, 4.406], [1.702, 4.395, 6.58], [3.318, 6.123, 5.126], [2.438, 1.497, 3.555], [6.524, 5.087, 8.957], [1.894, 3.216, 1.552], [5.306, 0.703, 8.174], [0.003, 5.042, 1.265], [0.866, 1.638, 9.92], [1.023, 8.966, 7.586], [4.25, 0.929, 0.612], [6.859, 7.142, 4.963], [2.584, 0.411, 8.108], [8.778, 9.966, 1.933], [8.542, 7.983, 7.302], [5.628, 7.332, 7.47], [2.404, 6.464, 0.688], [2.216, 8.891, 10.163], [9.764, 2.486, 1.898], [5.544, 2.878, 10.102], [4.964, 6.373, 0.366], [6.775, 1.651, 2.439], [0.683, 2.153, 7.364], [4.572, 1.023, 3.782], [0.6, 6.855, 5.764], [1.946, 8.875, 4.802], [3.048, 2.647, 8.667], [6.771, 4.807, 6.476], [0.079, 7.893, 0.829], [4.372, 4.289, 7.01], [3.607, 5.697, 8.846], [8.999, 3.017, 5.664], [5.064, 8.625, 1.791], [6.159, 9.54, 6.48], [1.227, 4.213, 3.826], [6.095, 2.002, 5.693], [6.395, 4.332, 1.791], [3.751, 3.224, 4.725], [2.639, 9.254, 2.266]], "Si": [[5.685, 7.849, 0.511], [1.636, 1.698, 8.539], [0.652, 7.881, 4.541]]}}, "structure_relaxed_by_dft": {"cubic_cell_side_angstrom": 10.212, "positions_angstrom": {"Al": [[0.306, 3.275, 0.364], [5.285, 5.626, 7.75], [6.936, 7.993, 6.43], [8.753, 8.733, 0.666], [7.772, 4.279, 7.955], [5.35, 3.642, 5.623], [8.485, 9.738, 3.673], [6.734, 1.03, 7.095], [5.767, 7.995, 3.558], [0.075, 5.373, 3.01], [1.692, 7.924, 1.6], [5.004, 9.121, 7.826], [3.288, 7.778, 5.48], [3.698, 9.49, 0.773], [2.528, 4.585, 5.025], [2.714, 4.322, 8.07], [4.475, 1.759, 9.236], [0.977, 2.492, 3.076], [3.157, 9.95, 3.788], [5.4, 2.085, 1.474], [8.365, 1.474, 1.601], [0.746, 8.532, 9.31], [6.338, 0.992, 4.159], [9.91, 6.707, 7.234], [0.836, 5.819, 10.156], [5.702, 4.628, 0.244], [0.087, 3.637, 6.682], [7.451, 5.449, 4.903]], "B": [[8.734, 9.304, 7.951], [8.078, 2.34, 9.268], [6.091, 5.091, 2.863], [3.161, 3.585, 1.531], [3.674, 2.182, 3.692], [3.568, 5.872, 0.082], [9.186, 1.928, 4.891], [2.27, 9.435, 7.537]], "O": [[4.346, 8.637, 4.402], [6.764, 9.459, 3.72], [6.123, 4.474, 4.139], [4.08, 2.928, 2.386], [1.0, 7.021, 3.134], [9.273, 9.224, 9.239], [8.853, 5.449, 3.934], [3.781, 4.512, 0.715], [0.459, 6.838, 8.791], [8.871, 3.453, 9.492], [7.884, 1.348, 10.147], [5.877, 6.415, 2.775], [8.309, 0.206, 7.424], [9.266, 5.042, 7.29], [8.147, 1.034, 4.563], [4.887, 8.766, 9.601], [7.385, 2.503, 8.049], [0.127, 1.588, 4.311], [1.275, 4.344, 9.309], [7.284, 7.849, 0.445], [3.383, 8.714, 7.053], [9.515, 8.651, 4.398], [1.701, 4.392, 6.58], [3.313, 6.121, 5.121], [2.429, 1.492, 3.55], [6.519, 5.089, 8.958], [1.889, 3.216, 1.55], [5.304, 0.711, 8.167], [10.211, 5.04, 1.261], [0.856, 1.644, 9.925], [1.027, 8.962, 7.583], [4.261, 0.931, 0.615], [6.865, 7.133, 4.959], [2.581, 0.419, 8.11], [8.787, 9.97, 1.938], [8.547, 7.995, 7.289], [5.629, 7.333, 7.46], [2.398, 6.458, 0.693], [2.231, 8.885, 10.158], [9.756, 2.489, 1.894], [5.533, 2.883, 10.097], [4.968, 6.379, 0.364], [6.778, 1.651, 2.448], [0.676, 2.159, 7.368], [4.571, 1.015, 3.785], [0.591, 6.838, 5.765], [1.951, 8.86, 4.808], [3.044, 2.653, 8.679], [6.765, 4.81, 6.482], [0.09, 7.891, 0.83], [4.369, 4.285, 7.01], [3.609, 5.7, 8.84], [9.001, 3.025, 5.661], [5.073, 8.627, 1.791], [6.177, 9.546, 6.478], [1.223, 4.21, 3.823], [6.089, 2.006, 5.689], [6.394, 4.321, 1.79], [3.743, 3.226, 4.723], [2.649, 9.243, 2.27]], "Si": [[5.693, 7.852, 0.507], [1.631, 1.703, 8.544], [0.657, 7.866, 4.542]]}}, "run_times": ["melt and quench on the learned potential PET-MAD-S 1.6 (with VASP's single points, to correct its pressure), 6 runs (99 to 102 atoms): 2,876 to 3,684 s each on 4 vCPUs (Intel Xeon).", "r²SCAN+rVV10 relaxation in VASP, 6 runs (99 to 102 atoms): 179 to 384 s each on 16 vCPUs (AMD EPYC, Intel Xeon).", "r²SCAN response to a field in VASP, 4 runs (99 to 102 atoms): 426 to 1,468 s each on 16 vCPUs (AMD EPYC, Intel Xeon).", "r²SCAN+rVV10 force constants in VASP, 4 runs (99 to 102 atoms): 300 to 580 s each on 16 vCPUs (AMD EPYC, Intel Xeon).", "r²SCAN+rVV10 elastic constants in VASP, 6 runs (99 to 102 atoms): 505 to 778 s each on 16 vCPUs (AMD EPYC, Intel Xeon).", "HSE06 levels in VASP, 4 runs (99 to 102 atoms): 119 to 164 s each on 16 vCPUs (AMD EPYC, Intel Xeon).", "r²SCAN optical spectrum in VASP, 4 runs (99 to 102 atoms): 345 to 534 s each on 16 vCPUs (AMD EPYC, Intel Xeon)."]}